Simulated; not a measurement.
{"formula": "Sr2RuO4", "space_group": "I4/mmm", "property": "the elastic constants, and the bulk, shear and Young's moduli", "method": {"name": "small strains, starting from the crystal as relaxed in RPBE", "program": "our DFT code", "run_in": "RPBE", "as_run": ["Our DFT code strained the relaxed crystal, in RPBE."], "in_general": "The cell is strained slightly along each independent direction, its atoms are relaxed, and the elastic constants are read from the stresses, in the ground state's own method and magnetic order. The moduli are Hill's means for a dense polycrystal at 0 K. They say how a perfect crystal gives at first, and nothing of when it yields or breaks. Our DFT code, VASP or ABINIT gives the forces and stresses, and our own scripts fit the constants to them. Outside our DFT code they also relax the atoms, and they correct VASP's stress for its cutoff.", "caveats": ["The ground state's runs didn't search the filling of the open d or f shell, so a state of lower energy, perhaps with a gap, may have been missed."]}, "notes": ["Our DFT code strained the relaxed crystal, in RPBE."], "structure": {"cell": {"a": 3.925, "c": 13.012}, "sites": [["Sr", "4e", 0, 0, 0.3526], ["Ru", "2a", 0, 0, 0], ["O", "4c", 0, 0.5, 0], ["O", "4e", 0, 0, 0.162]], "relaxed_in": "RPBE", "starting_structure": "a measured one from the Crystallography Open Database"}, "values": {"bulk_modulus_in_GPa": 118, "shear_modulus_in_GPa": 61, "Young's_modulus_in_GPa": 157}, "notes_on_the_results": {"notes": ["Elastic constants in GPa (atoms relaxed under strains of about 2%, x along a and y in the plane of a and b, averaged over magnetic domains): C₁₁ = 221, C₁₂ = 72.7, C₁₃ = 71.3, C₃₃ = 193, C₄₄ = 58.6, C₆₆ = 51.2.", "A polycrystal, by Hill's mean: bulk modulus 118 GPa, shear modulus 61.2 GPa, Young's modulus 157 GPa, Poisson's ratio 0.28."]}, "run_times": {"this_calculation": ["Our DFT code, RPBE relaxation in a fixed cell for the elastic constants, 13 runs (28 atoms, 252 k-points, spin-polarised): from 2.8 min (6 steps) to 9.1 min (8 steps) on 16 vCPUs, summing to 64 min."]}}